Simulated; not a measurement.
{"formula": "CePt2B", "space_group": "P6_222", "property": "phonon-limited electrical resistivity", "method": {"name": "An attempt at harmonic phonons and their coupling to each spin's electrons by linear response in PBEsol, without spin–orbit coupling", "program": "dft", "known_error": "It leaves out magnons and disorder of the spins, and in our tests it gave 0.24 to 0.79 times the measured resistivities of seven magnets that are ordered at 300 K, and Fe's current a polarisation of 21%, against 77% measured in a film (arXiv:2412.20531), but no crystal in those tests has f electrons among its bands."}, "notes": ["It's in PBEsol since we don't run r²SCAN's linear response on magnets.", "The remaining notes are on the crystal's structure and ground state.", "r²SCAN leaves the 4f electron of trivalent Ce at the Fermi level, which can make an insulator a metal. A partly filled 4f shell has several states in r²SCAN, and a calculation can end in one that is up to 0.1 eV per atom above the lowest.", "r²SCAN can give a metal moments that are too large, or that the real one lacks, and can choose the wrong order."], "caution": "The crystal's structure or ground state is in some doubt; see the notes after the results.", "values": {"resistivity_300K_microohm_cm": null}, "structure": {"cell": {"a": 5.481, "c": 7.972}, "sites": [["Ce", "3c", 0.5, 0, 0], ["Pt", "6i", 0.1533, 0.3066, 0], ["B", "3d", 0.5, 0, 0.5]], "relaxed_in": "r²SCAN", "starting_structure": "a measured one from the Crystallography Open Database"}, "ground_state": {"method": "r²SCAN", "program": "dft", "energy_above_hull_meV_per_atom": 0, "magnetic_order": "ferromagnetic", "kind_of_order_is_decided_in_this_method": false}, "notes_on_the_results": {"notes": ["No value is given. Its moments change by 100% with the smearing and k-points of the linear response, so they are too fragile for it. For the linear response, the crystal was first relaxed again in PBEsol, where its volume is 4.1% smaller. The moments within its atoms' spheres are 29% below the ground state's, and its net moment is 0.77 μB per formula unit, against the ground state's 1.00. PBEsol treats the f electrons of Ce as ordinary band electrons, which is wrong where they are nearly localised.", "The remaining notes are on the crystal's structure and ground state.", "The magnetic order is undecided, since the lowest states are too close to rank with confidence.", "The magnetic order is in doubt, since the runs that ranked the orders may have filled the orbitals differently.", "Spin–orbit coupling takes the ground state's density of states at the Fermi level from 0.36 to 0.04 per eV per atom."]}, "run_times": {"this_property": ["PBEsol single point, 2 runs (12 atoms, spin-polarised): 12 s (75 k-points) and 43 s (567 k-points) on 4 vCPUs (Intel Xeon).", "PBEsol relaxation (12 atoms, 245 k-points, spin-polarised, 6 steps): 24 s on 16 vCPUs (Intel Xeon).", "PBEsol DFPT electron–phonon coupling with its ground state and Boltzmann resistivity, stopped early after an imaginary phonon (12 atoms, 144 k-points, 18-point q-mesh, spin-polarised): 92 min on 60 vCPUs (Intel Xeon).", "Together these used 93 vCPU-hours."]}}